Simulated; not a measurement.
{"formula": "PbUO4", "space_group": "Pbcm", "property": "point defect", "of": {"defect": "O vacancy", "site": ["O", "8e", 0.2963, 0.0863, 0.5782]}, "method": {"name": "HSE06 supercell at one k-point, with the atoms held where r²SCAN left them after a search in PBEsol, and corrected for its size", "program": "VASP 6.6.1, with our DFT code for the band gap and the permittivities, and pydefect 0.10.1 for the correction", "known_error": "Seven anion vacancies' levels were 0.5 eV from measured ones on average."}, "notes": ["The remaining notes are on the crystal's structure and ground state.", "Where empty 5f levels set the gap, that in r²SCAN can be far narrower than a hybrid functional's, and we haven't tested it against measurement.", "With spin–orbit coupling a gap in r²SCAN is usually too narrow, so it needn't be nearer the real one than the gap without."], "caution": "Some of these results are doubtful; see the notes after them.", "values": {"stable_charges": null, "transition_levels": null}, "structure": {"cell": {"a": 5.586, "b": 7.98, "c": 8.248}, "sites": [["Pb", "4d", 0.4947, 0.2049, 0.25], ["U", "4a", 0, 0, 0], ["O", "4c", 0.8425, 0.25, 0], ["O", "4d", 0.1357, 0.0395, 0.25], ["O", "8e", 0.2963, 0.0863, 0.5782]], "relaxed_in": "r²SCAN", "starting_structure": "a calculated one from the Materials Project"}, "ground_state": {"method": "r²SCAN", "program": "our DFT code", "energy_above_hull_meV_per_atom": 0, "magnetic_order": "none"}, "notes_on_the_results": {"notes": ["Charges from +2 to 0 were calculated, in a supercell of 48 atoms whose images lie 9.7 Å apart. There, at one mean-value k-point, away from Γ, VASP relaxed six defect structures with PBEsol, and then, with r²SCAN, the best at each charge that the defect held. A relaxation stops, often at its first step in the second functional, once it is predicted to gain under 4 meV more in the first or 8 meV in the second, and that gain is counted. One that runs out of steps may have up to 50 meV left. The size correction (after Kumagai and Oba) uses a static permittivity of 24 to 52 by axis. Of three sites it is on the one that is lowest at a charge of +2, by 1.34 and 1.39 eV in PBEsol. Its other charges were started only there, and on another site its levels may differ.", "VASP then ran HSE06 on three of the defect's structures and on the perfect cell, with the atoms held. Those are the states that were stable in r²SCAN or might become so, and the hybrid hasn't tested any other charge. The valence-band top is the perfect cell's highest level, moved by r²SCAN's step from its k-point to the true top, and the gap of 3.1 eV is HSE06's by our DFT code. These values leave out spin–orbit coupling, which narrows the ground state's gap by 0.31 eV.", "Its levels in HSE06 aren't settled, since not every run finished soundly.", "Counting from the valence-band top, the study from r²SCAN's energies, in the same gap, has (+2/+1) at 1.51 eV; (+1/0) not settled.", "These further numbers aren't settled. By HSE06's own states, at +2 and +1, (+2/+1) lies 1.43 eV above the valence-band top."]}, "run_times": {"this_property": ["Our DFT code, r²SCAN single point (24 atoms, 24 k-points): 27 s on 4 vCPUs (AMD EPYC).", "Our DFT code, HSE06 single point (24 atoms, 36 k-points): 97 s on 16 vCPUs (AMD EPYC).", "Our DFT code, r²SCAN single point with band energies (24 atoms, 54 k-points, bands at 4 k-points): 12 s on 4 vCPUs (AMD EPYC).", "Our DFT code, r²SCAN DFPT Γ-point phonons, permittivity and Born charges with their ground state (24 atoms, 48 k-points, 192-point k-mesh for the field's response in a reduced basis): 17 min on 16 vCPUs (AMD EPYC).", "pydefect, finite-size charge corrections, 9 runs: 2 to 3 s each on 4 vCPUs, summing to 22 s.", "Its runs, timed or not, include those on the perfect crystal, and the semilocal search for the defect's structures."]}}